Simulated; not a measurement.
{"formula": "Ge2Se3S", "space_group": "Cm", "property": "surface energy and band edges", "of": {"face": "(2 0 -1)", "terminations": ["Se, with S at 1.42 Å beneath it as cut", "Se, with Se at 1.35 Å and 2 Ge at 1.79 Å beneath it as cut"]}, "method": {"name": "r²SCAN+rVV10 on a slab, with HSE06 for the band edges that are marked so", "program": "dft", "known_error": "In our tests on ten faces, ionisation energies were on average 0.4 eV off in HSE06 and 0.8 in r²SCAN, and up to 1.1 and 1.7 too low (MgO), and seven faces' affinities 0.3 and 0.4 eV off on average, and up to 0.9 and 1.2; the surface energy is untested."}, "notes": ["Layers, chains or molecules can stay where the learned potential left them, with forces under the limit, so the outer atoms' moves are unsure.", "The cut breaks no bond between nearest neighbours.", "The slab's two sides differ, so its energy and stress are their means, and any pair of numbers is in the order of the terminations.", "The slab is bare and stoichiometric. A learned potential (PET-OMat) chose its cut and starting positions, from which r²SCAN+rVV10 relaxed it, with its middle held. A reconstruction may have been missed.", "The remaining notes are on the crystal's structure and ground state.", "The gap in r²SCAN+rVV10 is typically 20 to 30% too narrow, by our tests."], "structure": {"cell": {"a": 10.997, "b": 6.062, "c": 6.196, "beta": 124.58}, "sites": [["Ge", "4b", 0, 0.2476, 0], ["Se", "2a", 0.1346, 0, 0.355], ["Se", "2a", 0.3659, 0, 0.081], ["Se", "2a", 0.6286, 0, 0.9065], ["S", "2a", 0.8751, 0, 0.6771]], "relaxed_in": "r²SCAN+rVV10", "starting_structure": "a calculated one from the Open Quantum Materials Database", "slab": {"atoms": 24, "thickness_A": 20.5, "surface_cell": {"a": 6.06, "b": 6.26, "gamma": 61.0}}}, "values": {"mean_surface_energy_J_per_m2": 0.13, "ionisation_energy_eV": [6.09, 6.01], "electron_affinity_eV": [4.73, 4.64], "ionisation_energy_hse06_eV": [6.49, 6.4], "electron_affinity_hse06_eV": [4.4, 4.31], "mean_tensile_surface_stress_averaged_over_directions_N_per_m": -0.1, "outer_atoms_move_out_from_slab_middle_A": [{"Se": 0.03}, {"Se": 0.04}]}, "ground_state": {"method": "r²SCAN+rVV10", "program": "dft", "energy_above_hull_meV_per_atom": 43, "magnetic_order": "none"}, "run_times": {"this_property": ["The learned potential PET-OMat, first guess at the structure, which DFT may not use (6 atoms): 16 s on 4 vCPUs (AMD EPYC).", "The learned potential PET-OMat, screening and relaxations of candidate slabs, 5 runs (at most 128 atoms): from 44 s (1 face) to 3.4 min (13 faces) on 16 vCPUs, summing to 7.5 min.", "r²SCAN+rVV10 single point, 8 runs (cell with vacuum): from 7 s (24 atoms, 16 k-points) to 39 s (42 atoms, 12 k-points) on 16 vCPUs, summing to 2.7 min.", "r²SCAN+rVV10 single point, 8 runs: from 16 s (6 atoms, 96 k-points) to 55 s (18 atoms, 16 k-points, cell with vacuum) on 4 vCPUs (Intel Xeon), summing to 4.0 min.", "r²SCAN+rVV10 relaxation in a fixed cell, 4 runs (9 k-points, cell with vacuum): from 25 s (18 atoms, 5 steps) to 69 s (42 atoms, 5 steps) on 16 vCPUs (Intel Xeon), summing to 2.7 min.", "r²SCAN+rVV10 single point with band energies, 2 runs (cell with vacuum): 42 s (24 atoms, 16 k-points, bands at 13 k-points) and 99 s (42 atoms, 8 k-points, bands at 15 k-points) on 16 vCPUs (Intel Xeon).", "r²SCAN+rVV10 single point with band energies, 2 runs (6 atoms, bands at 1 k-point): 18 s (48 k-points) and 22 s (108 k-points) on 4 vCPUs (Intel Xeon).", "HSE06 single point with band energies (6 atoms, 108 k-points, bands at 2 k-points): 59 s on 16 vCPUs (Intel Xeon).", "HSE06 single point, 2 runs (4 k-points, cell with vacuum): 29 s (30 atoms) and 40 s (18 atoms) on 16 vCPUs.", "Together these used 5.0 vCPU-hours.", "These runs were for 5 cuts of its faces together."]}}